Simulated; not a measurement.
{"series": "Loss of PF3 from MCp(CO)(PF3) as a neutral molecule, in the gas", "what_changes": "the central atom, M", "about": "These values are gathered from the members' own records, and the series may have further members that aren't given here. A pair of members is compared in the methods that have both. The methods disagree on it if two put it in opposite orders, each by more than any stated margin, and it's otherwise too close to tell if one is within that margin. Signs are counted likewise. A percentage is null where the mean size is within the margin. Agreement between methods doesn't show that they're right.", "quantities": [{"quantity": "the reaction's enthalpy at 298 K, in kJ/mol", "methods_and_checks": ["Single points, in Gaussian bases, on PBE0-D3(BJ) structures, with shared vibrational and spin–orbit terms. CCSD(T) is in a triple-zeta basis, with MP2's correction to quadruple zeta. A member may never have been made. The check that follows covers only the members that are marked as within it. On 25 measured binding enthalpies of neutral ligands (mostly CO on transition metals, and amines and ethers on group 13), ωB97M-V is off by a mean of 13 kJ/mol (12%), and misses the marks that were set beforehand."], "members": [{"member": "CoCp(CO)(PF3)", "note": "It's within the check. ωB97M-V's reaction energy is 65 kJ/mol below CCSD(T)'s 186 (both electronic), so the main value is unsure. CCSD(T) is unsure for CoCp(CO), whose T1 diagnostic is 0.040. Its own record has more doubts.", "ωB97M-V": 110.8, "PBE0-D3(BJ)": 121.1, "r²SCAN-D4": 171.5, "ωB97M(2)": 297.3, "CCSD(T)": 175.5}, {"member": "RhCp(CO)(PF3)", "note": "The DFT code warned of RhCp(CO) in r²SCAN-D4 (changed spin), so that method's value is less sure. In ωB97M-V the triplet of RhCp(CO) is only 9 kJ/mol higher, which is too little to be sure of its spin.", "ωB97M-V": 223.1, "PBE0-D3(BJ)": 238.0, "r²SCAN-D4": 247.0, "ωB97M(2)": 246.3, "CCSD(T)": 240.4}, {"member": "IrCp(CO)(PF3)", "note": "In ωB97M-V the broken-symmetry singlet (a mixture of spins, with ⟨S²⟩ = 0.63 in ωB97M-V) of IrCp(CO) is only 8 kJ/mol higher, which is too little to be sure of its spin.", "ωB97M-V": 281.2, "PBE0-D3(BJ)": 291.6, "r²SCAN-D4": 287.7, "ωB97M(2)": 304.7, "CCSD(T)": 296.6}], "agreement": {"margin": 4.0, "all methods": {"on_each_member's_sign": {"agree": 3, "disagree": 0}, "on_each_pair's_order": {"agree": 2, "disagree": 1}}, "PBE0-D3(BJ) against ωB97M-V": {"on_each_member's_sign": {"agree": 3, "disagree": 0}, "on_each_pair's_order": {"agree": 3, "disagree": 0}, "mean_difference": 11.9, "mean_absolute_difference_as_percent_of_the_mean_size": 5.8, "mean_absolute_difference_in_changes_between_members_as_percent_of_their_mean_size": 2.7}, "r²SCAN-D4 against ωB97M-V": {"on_each_member's_sign": {"agree": 3, "disagree": 0}, "on_each_pair's_order": {"agree": 3, "disagree": 0}, "mean_difference": 30.4, "mean_absolute_difference_as_percent_of_the_mean_size": 14.8, "mean_absolute_difference_in_changes_between_members_as_percent_of_their_mean_size": 31.8}, "ωB97M(2) against ωB97M-V": {"on_each_member's_sign": {"agree": 3, "disagree": 0}, "on_each_pair's_order": {"agree": 2, "disagree": 1}, "mean_difference": 77.7, "mean_absolute_difference_as_percent_of_the_mean_size": 37.9, "mean_absolute_difference_in_changes_between_members_as_percent_of_their_mean_size": 95.8}, "CCSD(T) against ωB97M-V": {"on_each_member's_sign": {"agree": 3, "disagree": 0}, "on_each_pair's_order": {"agree": 3, "disagree": 0}, "mean_difference": 32.5, "mean_absolute_difference_as_percent_of_the_mean_size": 15.8, "mean_absolute_difference_in_changes_between_members_as_percent_of_their_mean_size": 28.9}}}, {"quantity": "the length of the bond that breaks, in Å", "methods_and_checks": ["Relaxed in PBE0-D3(BJ), in the DFT code. On 33 measured gas-phase bond lengths, PBE0-D3(BJ) is off by a mean of 0.009 Å (0.5%), and passes the marks that were set beforehand."], "members": [{"member": "CoCp(CO)(PF3)", "PBE0-D3(BJ)": 2.012}, {"member": "RhCp(CO)(PF3)", "PBE0-D3(BJ)": 2.127}, {"member": "IrCp(CO)(PF3)", "PBE0-D3(BJ)": 2.129}]}]}